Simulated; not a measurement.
{"formula": "Ag2TiSnS4", "space_group": "Pmn2_1", "property": "spin–orbit splittings at the band edges", "method": {"name": "r²SCAN with spin–orbit coupling", "program": "dft", "known_error": "In our tests on 11 semiconductors with no atom heavier than tellurium, r²SCAN's split-off energies were typically 5% under the measured ones (in Carrier and Wei, arXiv:cond-mat/0403409), while its gaps are usually too narrow, and its spin splittings have had only one test against measurement (Sakano et al., arXiv:1205.3005)."}, "notes": ["The bands, and so the gap, were made self-consistent with spin–orbit coupling, with no atom moved.", "Coordinates of k are in the reciprocal axes of the conventional cell.", "The remaining notes are on the crystal's structure and ground state.", "r²SCAN puts Cu's and Ag's filled d levels too high, so such a compound's gap is typically 0.6 to 1.1 eV too narrow, and can close."], "values": {"r²SCAN_gap_without_the_coupling_eV": 1.34, "r²SCAN_gap_with_the_coupling_eV": 1.3, "valence_top_at": "zone-boundary point k = (0.5, 0.5, 0.5)", "conduction_bottom_at": "near k = (0.5, 0.06, 0.48)", "valence_spin_splitting_meV": 0, "valence_spin_splitting_coefficient_α_eV_Å": "under 0.05", "conduction_spin_splitting_meV": 10, "conduction_spin_splitting_coefficient_α_eV_Å": 0.26}, "structure": {"cell": {"a": 9.053, "b": 6.612, "c": 6.393}, "sites": [["Ag", "4b", 0.2527, 0.1995, 0], ["Ti", "2a", 0, 0.6622, 0.0112], ["Sn", "2a", 0, 0.2623, 0.4764], ["S", "2a", 0, 0.3382, 0.8866], ["S", "2a", 0, 0.6463, 0.3752], ["S", "4b", 0.2017, 0.8254, 0.8952]], "relaxed_in": "r²SCAN", "starting_structure": "a calculated one from the Alexandria database"}, "ground_state": {"method": "r²SCAN", "program": "dft", "energy_above_hull_meV_per_atom": 68, "magnetic_order": "none"}, "notes_on_the_results": {"notes": ["Without the coupling, neither edge is a threefold level that lies clear of the other bands, so no split-off energy is given.", "Spins at the valence edge: the band's two branches lie within 1 meV of each other. Near the zone-boundary point k = (0.5, 0.5, 0.5) they have no splitting that is linear in k, or one with a coefficient under 0.05 eV Å. The fit gives about 0.030, which is too small to be resolved here.", "Spins at the conduction edge: the band's two branches lie 10 meV apart. The edge lies 0.063 Å⁻¹ from the zone-boundary point k = (0.5, 0, 0.5), where time reversal makes them meet, and 3.6 meV lower than the band there. Near that point they part by 2αk, with a linear coefficient α of 0.26 eV Å along [0 0 1] and next to nothing across it. The edge's offset is partly in a direction with less splitting, and parts the levels only as 0.020 Å⁻¹ would at the largest α. The two branches carry next to no spin."]}, "run_times": {"this_property": ["r²SCAN+SOC single point with band energies (16 atoms, 24 k-points, with a search for the band edges over many further k-points): 87 s on 16 vCPUs (AMD EPYC)."]}}